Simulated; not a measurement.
{"formula": "AgNbO3", "space_group": "Pbcm", "property": "the gap, split-off energies, and Rashba and valley splittings of an insulator", "method": {"name": "a study of the band edges with spin–orbit coupling, starting from the crystal as relaxed in r²SCAN", "program": "dft", "settings": {"functional": "r2SCAN"}, "run_in": "r²SCAN with spin–orbit coupling", "as_run": ["The DFT code calculated the crystal again in r²SCAN with spin–orbit coupling, self-consistently and with no atom moved."], "in_general": "The DFT code finds the band edges self-consistently with spin–orbit coupling, on the ground state's structure. A Rashba or other linear coefficient is half the slope at which the spins' branches part, from where time reversal joins them. In r²SCAN, split-off energies lie typically 5% under the measurements in Carrier and Wei (arXiv:cond-mat/0403409). One giant Rashba splitting matches Sakano's photoemission (arXiv:1205.3005). The gaps are too narrow. The DFT code gives the levels and spins. Our own scripts take their differences and slopes, and take the crystal field out of a split-off energy by Hopfield's model."}, "notes": ["The DFT code calculated the crystal again in r²SCAN with spin–orbit coupling, self-consistently and with no atom moved.", "The crystal has an inversion, which with time reversal keeps every level twofold, so no band's spins are split."], "values": {"band_gap_with_spin–orbit_coupling_in_r²SCAN_in_eV": 2.05, "split-off_energy_of_the_valence_edge_in_r²SCAN_in_eV": null, "spin_splitting_at_the_valence_edge_in_r²SCAN_in_meV": 0, "linear_coefficient_of_the_valence_edge's_spin_splitting_in_r²SCAN_in_eV_Å": 0, "share_of_Rashba's_pattern_in_the_valence_edge's_spins_in_r²SCAN_in_%": 0, "share_of_the_valence_edge's_spins_on_one_axis_in_r²SCAN_in_%": null, "overall_share_of_the_valence_edge's_spins_on_one_axis_in_r²SCAN_in_%": null, "split-off_energy_of_the_conduction_edge_in_r²SCAN_in_eV": null, "spin_splitting_at_the_conduction_edge_in_r²SCAN_in_meV": 0, "linear_coefficient_of_the_conduction_edge's_spin_splitting_in_r²SCAN_in_eV_Å": 0, "share_of_Rashba's_pattern_in_the_conduction_edge's_spins_in_r²SCAN_in_%": 0, "share_of_the_conduction_edge's_spins_on_one_axis_in_r²SCAN_in_%": null, "overall_share_of_the_conduction_edge's_spins_on_one_axis_in_r²SCAN_in_%": null, "valley_splitting_of_the_valence_edge_in_r²SCAN_in_meV": 0}, "structure": {"cell": {"a": 5.575, "b": 5.639, "c": 15.579}, "sites": [["Ag", "4c", 0.2414, 0.25, 0], ["Ag", "4d", 0.2377, 0.2201, 0.25], ["Nb", "8e", 0.2565, 0.7182, 0.125], ["O", "4c", 0.8088, 0.25, 0], ["O", "4d", 0.3052, 0.7714, 0.25], ["O", "8e", 0.0415, 0.034, 0.6398], ["O", "8e", 0.461, 0.0413, 0.1102]], "relaxed_in": "r²SCAN", "starting_structure": "a measured one from the Crystallography Open Database"}, "notes_on_the_results": {"notes": ["Band gap with the coupling: 2.05 eV, indirect, from a point near k = (0.42, 0.17, 0) to a point near k = (0.5, 0.48, 0), against 2.09 eV without it. At the conduction edge's k-point the direct gap is only 4.7 meV wider. Here k is in the reciprocal axes of the conventional cell.", "Without the coupling, neither edge is a threefold level that lies clear of the other bands, so no split-off energy is given."]}, "run_times": {"this_calculation": ["r²SCAN+SOC single point with band energies (40 atoms, 18 k-points, with a search for the band edges over many further k-points): 47 s on 16 vCPUs (AMD EPYC)."]}}